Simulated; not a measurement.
{"formula": "InAlN2", "space_group": "I-42d", "property": "surface energy and band edges", "of": {"face": "(1 1 2)", "terminations": ["N, with N at 0.26 Å and InAl at 0.80 Å beneath it as cut", "InAl, with N at 0.54 Å beneath it as cut"]}, "method": {"name": "r²SCAN on a slab", "program": "dft"}, "notes": ["The cut breaks 5.3 Al–N (1.90 Å) and 5.3 In–N (2.16 Å) bonds per nm², for the two new faces together.", "The slab's two sides differ, so its energy and stress are their means, and any pair of numbers is in the order of the terminations.", "The slab is bare and stoichiometric. A learned potential (PET-OMat) chose its cut.", "The remaining notes are on the crystal's structure and ground state.", "The gap in r²SCAN is typically 20 to 30% too narrow, by our tests."], "caution": "Some of these results are doubtful; see the notes after them.", "values": {"mean_surface_energy_J_per_m2": null, "ionisation_energy_eV": null, "electron_affinity_eV": null}, "structure": {"cell": {"a": 4.707, "c": 9.184}, "sites": [["In", "4a", 0, 0, 0], ["Al", "4b", 0, 0, 0.5], ["N", "8d", 0.2985, 0.25, 0.125]], "relaxed_in": "r²SCAN", "starting_structure": "a calculated one from the Alexandria database", "slab": {"atoms": 48, "thickness_A": 16.2, "surface_cell": {"a": 5.67, "b": 6.66, "gamma": 90.0}}}, "ground_state": {"method": "r²SCAN", "program": "dft", "energy_above_hull_meV_per_atom": 35, "magnetic_order": "none"}, "notes_on_the_results": {"notes": ["As cut, the slab has an electric field inside, from a polar cut or from charge that passes between its sides, and it wasn't relaxed. Another termination of this face needn't have one. Such a field tilts a slab's levels, and makes its energy depend on its thickness. So its figures are unreliable, and none is given as a value.", "The remaining notes are on the crystal's structure and ground state.", "Another structure of this formula, one from the Materials Project in space group Pna2_1, lies 22 meV per atom below the crystal."], "on_the_method": {"known_error": "None applies, since it gives no value."}}, "run_times": {"this_property": ["The learned potential PET-OMat, first guess at the structure, which DFT may not use (8 atoms): 8 s on 4 vCPUs (AMD EPYC).", "The learned potential PET-OMat, screening and relaxations of candidate slabs, 5 runs (at most 128 atoms): from 60 s (1 face) to 8.3 min (13 faces) on 16 vCPUs, summing to 14 min.", "r²SCAN relaxation in a fixed cell, 4 runs (cell with vacuum): from 20 s (32 atoms, 9 k-points, 5 steps) to 66 s (80 atoms, 15 k-points, 5 steps) on 16 vCPUs (AMD EPYC), summing to 3.0 min.", "r²SCAN single point, 10 runs: from 7 s (8 atoms, 128 k-points) to 2.2 min (8 atoms, 2,250 k-points) on 4 vCPUs (AMD EPYC), summing to 7.0 min.", "r²SCAN single point, 12 runs (cell with vacuum): from 18 s (48 atoms, 8 k-points) to 2.9 min (48 atoms, 90 k-points) on 16 vCPUs (AMD EPYC), summing to 13 min.", "r²SCAN single point with band energies, 2 runs (cell with vacuum): 54 s (48 atoms, 16 k-points, bands at 38 k-points) and 76 s (80 atoms, 18 k-points, bands at 18 k-points) on 16 vCPUs (AMD EPYC).", "r²SCAN single point with band energies, 2 runs (8 atoms, bands at 1 k-point): 5 s (5×5×5 k-mesh) and 5 s (75 k-points) on 4 vCPUs (AMD EPYC).", "HSE06 single point (8 atoms, 5×5×5 k-mesh): 10 s on 16 vCPUs (AMD EPYC).", "HSE06 single point, 2 runs (cell with vacuum): 3.7 min (32 atoms, 9 k-points) and 28 min (48 atoms, 8 k-points) on 16 vCPUs (AMD EPYC).", "Together these used 17 vCPU-hours.", "These runs were for 6 cuts of its faces together."]}}